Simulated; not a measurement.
{"formula": "CuGa3As2Se2", "space_group": "P-4m2", "property": "electric field gradients and quadrupole couplings", "method": {"name": "r²SCAN", "program": "dft", "known_error": "In our tests on 74 crystals, 83 quadrupole couplings of various elements lay typically 10% from the measured ones, and within 25% four times in five, though small ones can be far off."}, "notes": ["The gradients are for atoms at rest. Vzz is the tensor's principal value of largest size. A coupling is the size of eQVzz/h, for the isotope's tabulated quadrupole moment Q (Stone, IAEA, INDC(NDS)-0833, 2021). A site's number counts its element's sites in the structure's order.", "The remaining notes are on the crystal's structure and ground state.", "r²SCAN puts Cu's and Ag's filled d levels too high, so such a compound's gap is typically 0.6 to 1.1 eV too narrow, and can close."], "caution": "Some of these results are doubtful; see the notes after them.", "structure": {"cell": {"a": 3.976, "c": 11.281}, "sites": [["Cu", "1a", 0, 0, 0], ["Ga", "1d", 0, 0, 0.5], ["Ga", "2f", 0.5, 0.5, 0.2484], ["As", "2g", 0, 0.5, 0.3737], ["Se", "2g", 0, 0.5, 0.8801]], "relaxed_in": "r²SCAN", "starting_structure": "a calculated one, made by putting other elements into a structure from the Materials Project or the Crystallography Open Database and relaxing it with the learned potential PET-OMat"}, "values": {"sites": {"Cu": {"Vzz_1e21_V_per_m2": -1.3, "asymmetry": 0.0, "Vzz_axis": "along c", "isotope": "63Cu", "quadrupole_coupling_size_MHz": 6.92, "highest_NQR_line_MHz": 3.46}, "Ga1": {"Vzz_1e21_V_per_m2": -0.183, "asymmetry": 0.0, "isotope": "69Ga", "quadrupole_coupling_size_MHz": 0.755, "highest_NQR_line_MHz": 0.378}, "Ga2": {"Vzz_1e21_V_per_m2": -3.08, "asymmetry": 0.54, "isotope": "69Ga", "quadrupole_coupling_size_MHz": 12.7, "highest_NQR_line_MHz": 6.68}, "As": {"Vzz_1e21_V_per_m2": 0.61, "asymmetry": 0.92, "isotope": "75As", "quadrupole_coupling_size_MHz": 4.6, "highest_NQR_line_MHz": 2.6}, "Se": {"Vzz_1e21_V_per_m2": -19.2, "asymmetry": 0.78}}}, "ground_state": {"method": "r²SCAN", "program": "dft", "energy_above_hull_meV_per_atom": 9, "magnetic_order": "none"}, "notes_on_the_results": {"notes": ["By Löwdin's projections, Cu's d orbitals hold 9.83 electrons, and dxy + dx²−y² − (dxz + dyz)/2 − dz² is −0.02, with z along the axis of Vzz. These counts move charge from anions to cations, so they compare only between sites with like neighbours, and to about 0.03 electron. A positive imbalance makes Vzz more positive, but uneven p orbitals, which aren't counted, often outweigh it.", "Where the asymmetry is near 1, Vzz's sign and axis say little."]}, "run_times": {"this_property": ["r²SCAN single point with electric field gradients (8 atoms, 200 k-points): 8 s on 4 vCPUs (AMD EPYC).", "r²SCAN single point (8 atoms, 200 k-points): 9 s on 4 vCPUs (AMD EPYC).", "Together these used 68 vCPU-seconds."]}}